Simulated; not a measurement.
{"formula": "Ni5CuIn2", "space_group": "Pbam", "property": "relaxed structure and formation energy", "method": {"name": "r²SCAN", "program": "dft", "known_error": "On magnetic metals in our tests, it missed measured formation enthalpies by 0.08 eV per atom and volumes by 2% on average. Its competing phases and elements may have used any of our builds. Put on one zero, their energies agreed within 0.13 meV per atom in nine of ten, but about one magnetic run in fifty ended in another state."}, "notes": ["The hull is built from a list of measured and predicted phases of these elements, in the same method. Most of those were relaxed by a learned potential and then loosely by DFT, which in a few left the potential's cell as it was.", "In our tests the cohesive energies of 22 transition metals missed by 0.4 eV per atom on average, and a compound carries its elements' errors in proportion.", "The states at the Fermi level are averaged over about 0.1 eV.", "A label such as Ni1 counts that element's sites, in the structure's order.", "The formation energy is relative to ferromagnetic fcc Ni, fcc Cu and tetragonal In.", "Our list of phases has no other structure of this formula, so none was compared."], "caution": "Some of these results are doubtful; see the notes after them.", "values": {"formation_energy_eV_per_atom": -0.039, "energy_above_hull_meV_per_atom": 72, "cohesive_energy_eV_per_atom": 4.03, "band_gap_eV": 0.0, "states_at_fermi_level_per_eV_per_atom": 0.63, "unenhanced_sommerfeld_coefficient_mJ_per_K2_per_mol_of_atoms": 1.48, "density_g_per_cm3": 9.54, "volume_Å3_per_atom": 12.77, "magnetic_order": "ferromagnetic", "kind_of_order_is_decided_in_this_method": false, "net_moment_μB_per_formula_unit": 0.69, "dimensions_of_bonding": 3, "is_polar": false, "nearest_neighbours_Å": {"Ni–Cu": 2.6, "Ni–In": 2.6, "Ni–Ni": 2.6}, "neighbours": {"Ni1": "6 Ni (2 at 2.60 and 4 at 2.65 Å), 2 Cu at 2.61 Å and 4 In at 2.61 Å [cuboctahedron]", "Ni2": "7 Ni at 2.60 to 2.65 Å, 4 In at 2.62 Å and 1 Cu at 2.62 Å [cuboctahedron]", "Ni3": "4 In (2 at 2.60 and 2 at 2.62 Å), 2 Cu at 2.60 Å and 6 Ni (2 at 2.62 and 4 at 2.65 Å) [cuboctahedron]", "Cu": "8 Ni (4 at 2.60, 2 at 2.61 and 2 at 2.62 Å) and 4 In at 2.67 Å [cuboctahedron]", "In": "10 Ni (2 at 2.60, 2 at 2.61 and 6 at 2.62 Å) and 2 Cu at 2.67 Å [cuboctahedron]"}, "shortest_distances_of_other_pairs_Å": {"In–In": 3.64, "Cu–Cu": 3.75}, "lowest_mixture_of_other_formulas": [{"formula": "NiIn", "space_group": "P6/mmm", "share_of_atoms": 0.5, "formation_energy_eV_per_atom": -0.222, "structure_is_from": "the Materials Project"}, {"formula": "Ni", "share_of_atoms": 0.375}, {"formula": "Cu", "share_of_atoms": 0.125}], "energy_above_that_mixture_meV_per_atom": 72}, "structure": {"cell": {"a": 5.22, "b": 10.437, "c": 3.749}, "sites": [["Ni", "2a", 0, 0, 0], ["Ni", "4g", 0.0137, 0.2491, 0], ["Ni", "4h", 0.2406, 0.6237, 0.5], ["Cu", "2c", 0, 0.5, 0], ["In", "4h", 0.2382, 0.8725, 0.5]], "relaxed_in": "r²SCAN", "before_relaxation": {"source": "a guess, made by putting other elements into a known structure and scaling its cell", "space_group": "Pbam", "cell": {"a": 5.196, "b": 10.283, "c": 3.83}, "sites": [["Ni", "2a", 0, 0, 0], ["Ni", "4g", 0.0471, 0.2568, 0], ["Ni", "4h", 0.2066, 0.6119, 0.5], ["Cu", "2c", 0, 0.5, 0], ["In", "4h", 0.2064, 0.8662, 0.5]]}}, "notes_on_the_results": {"notes": ["DFT reaches this structure both by itself and after a learned potential has taken the relaxation's first steps. No distortion of lower symmetry was looked for, except any that an order of spins or orbitals brings, so the crystal may be unstable against one.", "The magnetic order is undecided, since the lowest states are too close to rank with confidence. DFT often gives a metal weak moments that the real one lacks, so this one's may not be real."]}, "run_times": {"relaxation_and_ground_state": ["The learned potential PET-OMat, first guess at the structure, which DFT may not use (16 atoms): 9 s on 4 vCPUs (AMD EPYC).", "r²SCAN single point, 3 runs (16 atoms): from 30 s to 50 s (both of those: 48 k-points, spin-polarised) on 4 vCPUs (Intel Xeon), summing to 2.0 min.", "r²SCAN single point, 53 runs (spin-polarised): from 8 s (16 atoms, 192 k-points, light settings) to 4.8 min (32 atoms, 96 k-points, light settings) on 16 vCPUs, summing to 62 min.", "r²SCAN relaxation, 2 runs (16 atoms, spin-polarised, 5 steps): 22 s (180 k-points) and 29 s (80 k-points) on 16 vCPUs.", "r²SCAN single point with band energies (16 atoms, 420 k-points, bands at 203 k-points, spin-polarised): 1.7 min on 16 vCPUs (Intel Xeon).", "Together these used 17 vCPU-hours."]}}